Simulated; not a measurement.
{"formula": "MgCoMn3O8", "space_group": "C2/m", "property": "band gap", "method": {"name": "HSE06, without phonons or spin–orbit coupling", "program": "dft", "known_error": "In our tests on 44 magnetic insulators of 3d metals, HSE06 missed the measured gap, mostly an edge of absorption, by 0.7 eV on average, and was usually too wide."}, "notes": ["Those differ slightly, which adds to the error of any difference between the runs, and can by itself fail a check.", "The least direct gap is taken within one spin.", "HSE06's band edges were sought on its k-mesh, at points where the ground state's bands lie at or near their edges, and where its own levels pointed to a narrower gap. So a place that symmetry doesn't fix is usually taken from those bands, and is only rough.", "HSE06 can hold up moments and open a false gap in a compound that is really a metal, as many with one d electron or a mixed valence are.", "Excitations within a partly filled d shell can absorb light far below this gap.", "Coordinates of k are in the reciprocal axes of the conventional cell.", "The remaining notes are on the crystal's structure and ground state.", "r²SCAN+U can choose the wrong magnetic order, or give one to a crystal that really has none."], "caution": "Some of these results are doubtful; see the notes after them.", "structure": {"cell": {"a": 10.136, "b": 5.748, "c": 5.691, "beta": 122.15}, "sites": [["Mg", "2a", 0, 0, 0], ["Co", "2b", 0, 0.5, 0], ["Mn", "2d", 0, 0.5, 0.5], ["Mn", "4e", 0.25, 0.25, 0], ["O", "4i", 0.2351, 0, 0.2021], ["O", "4i", 0.2796, 0, 0.807], ["O", "8j", 0.0293, 0.2644, 0.772]], "relaxed_in": "r²SCAN+U (U = 2.3 eV on Co and 1.7 eV on Mn)", "starting_structure": "a calculated one from the Materials Project"}, "values": {"band_gap_eV": 2.81, "gap_type": "indirect", "valence_top_at": "Γ", "conduction_bottom_at": "near k = (0.45, 0.49, −0.5)", "least_direct_gap_eV": 3.27, "least_direct_gap_at": "near k = (1, 0.33, −0.5)", "sizes_of_the_largest_moments_within_atomic_spheres_μB": {"Mn": 3.41}}, "ground_state": {"method": "r²SCAN+U", "program": "dft", "energy_above_hull_meV_per_atom": 126, "band_gap_eV": 0.27, "magnetic_order": "ferrimagnetic"}, "notes_on_the_results": {"notes": ["In HSE06's run a moment on Co fell from 1.80 to 0.03 μB. In many like cases that we examined, a state that kept its moment lay lower in HSE06, so this gap may be a higher state's, and far off.", "Both edges belong to the majority spin.", "The moments change markedly in HSE06: one on Co is 0.03 μB, against 1.80 μB in r²SCAN+U.", "HSE06's run for the gap ends with other moments than the ground state's: the net moment per formula unit goes from 8.00 to 10.00 μB.", "The remaining notes are on the crystal's structure and ground state.", "Another structure of this formula, one from the Materials Project in space group R-3m, lies 69 meV per atom below the crystal."]}, "run_times": {"this_property": ["HSE06 single point with band energies, 2 runs (13 atoms, 48 k-points, bands at 1 k-point, spin-polarised): 29 to 47 s each on 16 vCPUs (AMD EPYC).", "PBEsol+U single point, 6 runs (13 atoms, 16 k-points, spin-polarised): 8 to 10 s each on 4 vCPUs (AMD EPYC), summing to 55 s.", "PBEsol+U search for the lowest filling of the orbitals (13 atoms, 16 k-points, spin-polarised, light settings): 93 s on 4 vCPUs (AMD EPYC).", "HSE06 single point with band energies (13 atoms, 48 k-points, bands at 1 k-point, spin-polarised): 2.3 min on 16 vCPUs (AMD EPYC).", "Together these used 67 vCPU-minutes."]}}